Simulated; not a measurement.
{"material": "amorphous Si₇₈Al₂₂ oxynitride with 49% N", "family": "silicate glasses and oxynitrides", "design": {"base": "Si", "second": "Al", "second_percent": 22, "third": null, "third_percent": 0, "fourth": null, "fourth_percent": 0, "nitrogen": 49}, "nominal_atomic_percent": {"Al": 8.74, "N": 29.54, "O": 30.75, "Si": 30.98}, "method": "One cell of this glass, which learned potentials quenched from the melt and DFT then relaxed. One cell's values scatter about the glass's. Springs kept the hot anions from pairing. So fast a quench leaves more disorder than a real glass has, and the composition may really crystallise or unmix. VASP then calculated the cells in r²SCAN+rVV10 at one k-point, without spin. A cell counts as relaxed if no force is over 0.15 eV/Å. A learned potential proposes how the ions follow a strain or a field, and directions in which it slides are pinned. That can leave one cell's modulus a fifth too high. The moduli are Voigt's averages, an upper bound. Neighbours are counted within 1.32 times the cation's usual distance to its three nearest anions, and their means are over the cations. The mean bond length averages each kind of bond's median. The formation energy is from the elements' crystals and molecules, whose runs had their own cutoff and k-meshes, with no correction. The electrons' responses are plain r²SCAN's. The spectrum is of independent electrons on a finer mesh, with the empty bands raised by HSE06's shift. Tauc's line is fitted where α is 30,000 to 200,000 per cm, and no gap is given where it ends well below the cells' lowest transitions. The index is at 633 nm, from ε∞ in a finite field, with that spectrum's dispersion.", "check_against_measurements": {"summary": "Against measurements on dense films and bulk glasses of oxides and oxynitrides, this method's mean error, and its root-mean-square error in a change, were: density 1% low and 5% (45 cases); Young's modulus 18% low and 21% (29 cases); index 1% high and 3% (34 cases); dielectric constant κ 3% low and 37% (76 cases); Tauc gap 13% low and 23% (31 cases, and 1 with no value). Over amorphous materials of all sorts, they were 1% high and 2% for 50 bond lengths, and 1% high and 13% for 53 coordination numbers. No formation energy or thermal conductivity was compared.", "properties": {"density": {"bar": "met", "least_change_taken_as_resolved": "12%"}, "Young's modulus": {"bar": "missed, with an error in a change of 21% (23% among films), against a bar of 11% and 64% for predicting no change", "least_change_taken_as_resolved": "26%"}, "refractive index": {"bar": "missed, with an error in a change of 4.1% among films, against a bar of 3.5% and 19% for predicting no change", "least_change_taken_as_resolved": "7%"}, "dielectric constant κ": {"bar": "missed, with an error in a change of 37% (45% among films), against a bar of 15% and 90% for predicting no change", "least_change_taken_as_resolved": "57%"}, "Tauc gap": {"bar": "missed, with an error in a change of 23%, against a bar of 9% and 39% for predicting no change", "least_change_taken_as_resolved": "26%"}, "mean bond length": {"bar": "missed, with an error in a change of 2.7% among films, against a bar of 2% and 22% for predicting no change", "least_change_taken_as_resolved": "4%"}, "mean coordination number": {"bar": "missed, with an error in a change of 13% (15% among films), against a bar of 10% and 69% for predicting no change", "least_change_taken_as_resolved": "17%"}}}, "atoms_in_the_cell": {"Al": 9, "N": 29, "O": 30, "Si": 30}, "density_g_per_cm3": 2.849, "youngs_modulus_gpa": 162.116, "mean_coordination": 4.051, "mean_bond_length_angstrom": 1.725, "formation_energy_ev_per_atom": -1.974, "static_dielectric_constant": 6.844, "refractive_index": 1.793, "tauc_gap_ev": 4.707, "bulk_modulus_gpa": 108.342, "shear_modulus_gpa": 64.815, "electronic_dielectric_constant": 3.149, "hse06_gap_between_levels_at_gamma_ev": 4.406, "failures": [], "structure_from_the_learned_potential": {"cubic_cell_side_angstrom": 10.476, "positions_angstrom": {"Al": [[9.57, 8.096, 2.165], [0.567, 1.707, 9.148], [8.925, 8.411, 5.382], [0.26, 1.406, 4.015], [5.908, 1.29, 9.574], [10.353, 9.327, 9.356], [9.415, 4.132, 4.627], [2.677, 4.178, 9.802], [7.995, 2.455, 3.074]], "N": [[1.884, 6.906, 8.091], [7.554, 0.821, 8.663], [4.589, 8.536, 4.674], [0.792, 9.508, 7.789], [8.827, 9.974, 6.38], [3.508, 9.101, 7.776], [9.176, 4.59, 1.034], [1.559, 4.127, 2.102], [6.33, 5.221, 1.555], [8.606, 1.927, 1.392], [0.358, 6.397, 1.974], [4.973, 2.293, 8.217], [3.059, 4.306, 7.993], [1.82, 2.322, 4.137], [1.069, 5.006, 9.994], [7.185, 6.811, 10.011], [10.282, 7.572, 9.957], [5.714, 2.24, 0.761], [10.142, 1.589, 7.508], [2.387, 9.736, 3.373], [5.284, 10.053, 9.894], [6.22, 9.184, 7.252], [2.056, 8.11, 5.564], [8.02, 7.008, 2.164], [4.886, 0.02, 2.404], [0.066, 0.389, 10.323], [8.725, 5.832, 8.378], [2.42, 6.841, 3.205], [0.905, 0.217, 5.331]], "O": [[3.925, 0.687, 4.948], [2.252, 1.434, 1.557], [0.869, 8.825, 1.653], [10.163, 8.6, 3.991], [3.12, 5.8, 5.911], [4.179, 4.428, 0.142], [0.391, 5.021, 4.372], [6.425, 1.964, 3.429], [2.56, 1.835, 6.8], [9.705, 7.221, 6.352], [2.396, 7.125, 0.281], [0.164, 0.555, 2.485], [7.186, 3.883, 10.021], [9.386, 2.832, 9.385], [8.779, 9.55, 1.482], [5.344, 8.038, 1.267], [2.256, 2.352, 9.321], [8.128, 4.273, 3.372], [3.021, 9.555, 0.846], [5.312, 3.978, 5.979], [8.662, 4.81, 5.962], [7.519, 2.999, 7.298], [7.286, 8.14, 4.953], [4.604, 6.013, 4.179], [5.563, 6.712, 6.424], [5.998, 4.899, 8.2], [8.559, 8.848, 8.784], [4.063, 2.808, 2.724], [9.315, 2.356, 4.285], [0.572, 4.964, 6.962]], "Si": [[8.594, 3.199, 0.289], [3.302, 2.637, 7.972], [4.661, 9.53, 0.94], [8.584, 2.024, 8.058], [9.526, 0.474, 1.208], [9.582, 5.726, 6.885], [1.234, 9.136, 4.519], [1.244, 6.682, 9.632], [6.568, 6.969, 1.159], [8.732, 7.275, 9.329], [5.603, 3.946, 0.654], [1.845, 10.301, 1.805], [2.457, 1.285, 5.305], [5.948, 3.455, 7.405], [4.057, 9.938, 3.852], [10.389, 0.076, 6.783], [3.374, 7.219, 4.612], [2.106, 5.451, 7.232], [5.259, 1.713, 2.341], [1.3, 5.508, 3.184], [2.439, 2.696, 2.601], [7.251, 5.369, 9.066], [5.916, 8.194, 5.773], [1.767, 7.441, 1.727], [2.081, 8.452, 7.299], [0.368, 4.926, 1.037], [4.816, 5.48, 5.668], [7.982, 5.317, 2.117], [4.93, 9.362, 8.379], [7.73, 9.879, 7.7]]}}, "structure_relaxed_by_dft": {"cubic_cell_side_angstrom": 10.474, "positions_angstrom": {"Al": [[9.56, 8.089, 2.172], [0.565, 1.719, 9.156], [8.928, 8.415, 5.379], [0.267, 1.412, 4.023], [5.925, 1.296, 9.574], [10.358, 9.326, 9.357], [9.407, 4.127, 4.634], [2.667, 4.177, 9.791], [7.992, 2.44, 3.091]], "N": [[1.871, 6.89, 8.081], [7.562, 0.832, 8.654], [4.59, 8.534, 4.671], [0.807, 9.512, 7.792], [8.838, 9.983, 6.373], [3.521, 9.038, 7.792], [9.161, 4.59, 1.034], [1.557, 4.128, 2.099], [6.324, 5.221, 1.552], [8.608, 1.929, 1.401], [0.355, 6.392, 1.969], [4.98, 2.292, 8.224], [3.05, 4.292, 7.977], [1.832, 2.332, 4.143], [1.057, 5.001, 9.987], [7.177, 6.822, 10.005], [10.275, 7.572, 9.949], [5.729, 2.242, 0.765], [10.152, 1.597, 7.513], [2.393, 9.722, 3.365], [5.29, 10.053, 9.885], [6.221, 9.193, 7.238], [2.06, 8.107, 5.563], [8.011, 7.007, 2.168], [4.88, 0.017, 2.389], [0.08, 0.391, 10.331], [8.718, 5.839, 8.375], [2.413, 6.842, 3.206], [0.92, 0.217, 5.33]], "O": [[3.935, 0.687, 4.931], [2.239, 1.435, 1.562], [0.862, 8.824, 1.654], [10.161, 8.603, 3.994], [3.114, 5.793, 5.903], [4.166, 4.416, 0.136], [0.382, 5.022, 4.37], [6.422, 1.945, 3.44], [2.579, 1.807, 6.806], [9.703, 7.229, 6.358], [2.385, 7.126, 0.276], [0.162, 0.55, 2.501], [7.183, 3.884, 10.016], [9.397, 2.827, 9.401], [8.778, 9.546, 1.483], [5.327, 8.034, 1.257], [2.259, 2.351, 9.328], [8.125, 4.262, 3.372], [3.011, 9.56, 0.829], [5.319, 3.978, 5.98], [8.638, 4.828, 5.948], [7.527, 3.026, 7.316], [7.293, 8.133, 4.953], [4.604, 6.001, 4.169], [5.565, 6.711, 6.417], [5.98, 4.908, 8.213], [8.559, 8.86, 8.779], [4.068, 2.809, 2.713], [9.314, 2.35, 4.303], [0.558, 4.951, 6.95]], "Si": [[8.581, 3.198, 0.294], [3.309, 2.625, 7.974], [4.653, 9.532, 0.926], [8.595, 2.035, 8.057], [9.526, 0.476, 1.213], [9.568, 5.728, 6.882], [1.242, 9.133, 4.517], [1.233, 6.674, 9.626], [6.56, 6.97, 1.162], [8.722, 7.282, 9.324], [5.585, 3.945, 0.667], [1.836, 10.298, 1.801], [2.47, 1.286, 5.299], [5.945, 3.463, 7.416], [4.064, 9.93, 3.839], [10.401, 0.084, 6.784], [3.375, 7.217, 4.606], [2.097, 5.437, 7.222], [5.262, 1.706, 2.338], [1.295, 5.508, 3.181], [2.44, 2.702, 2.6], [7.245, 5.375, 9.067], [5.916, 8.196, 5.764], [1.764, 7.442, 1.728], [2.079, 8.437, 7.298], [0.359, 4.918, 1.033], [4.816, 5.477, 5.663], [7.973, 5.316, 2.126], [4.935, 9.364, 8.369], [7.733, 9.889, 7.687]]}}, "run_times": ["melt and quench on the learned potential PET-MAD-S 1.6 (with VASP's single points, to correct its pressure), 6 runs (96 to 101 atoms): 3,061 to 7,042 s each on 4 vCPUs (AMD EPYC, Intel Xeon).", "r²SCAN+rVV10 relaxation in VASP, 6 runs (96 to 101 atoms): 218 to 315 s each on 16 vCPUs (AMD EPYC, Intel Xeon).", "r²SCAN response to a field in VASP, 4 runs (98 to 101 atoms): 784 to 1,192 s each on 16 vCPUs (AMD EPYC).", "r²SCAN+rVV10 force constants in VASP, 4 runs (98 to 101 atoms): 425 to 821 s each on 16 vCPUs (AMD EPYC).", "r²SCAN+rVV10 elastic constants in VASP, 6 runs (96 to 101 atoms): 622 to 815 s each on 16 vCPUs (AMD EPYC, Intel Xeon).", "HSE06 levels in VASP, 4 runs (98 to 101 atoms): 110 to 138 s each on 16 vCPUs (AMD EPYC).", "r²SCAN optical spectrum in VASP, 4 runs (98 to 101 atoms): 463 to 552 s each on 16 vCPUs (AMD EPYC)."]}